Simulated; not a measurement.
{"formula": "LaCoSn2", "space_group": "Pnma", "property": "relaxed structure and formation energy", "method": {"name": "r²SCAN", "program": "dft", "known_error": "On magnetic metals in our tests, it missed measured formation enthalpies by 0.08 eV per atom and volumes by 2% on average. Its competing phases and elements may have used any of our builds. Put on one zero, their energies agreed within 0.13 meV per atom in nine of ten, but about one magnetic run in fifty ended in another state."}, "notes": ["A learned potential took the relaxation's first steps, and DFT finished it. No distortion of lower symmetry was looked for, except any that an order of spins or orbitals brings, so the crystal may be unstable against one.", "The values with spin–orbit coupling rest on a further run, with no atom moved and the spins started along c. All the others leave it out.", "The hull is built from a list of measured and predicted phases of these elements, in the same method. Most of those were relaxed by a learned potential and then loosely by DFT, which in a few left the potential's cell as it was.", "In our tests the cohesive energies of 22 transition metals missed by 0.4 eV per atom on average, and a compound carries its elements' errors in proportion.", "The states at the Fermi level are averaged over about 0.1 eV.", "A label such as Sn1 counts that element's sites, in the structure's order.", "The formation energy is relative to double hcp La, ferromagnetic fcc Co (lower in r²SCAN than its usual form) and grey Sn.", "r²SCAN puts the magnetic metals Cr, Fe and Co too low in energy beside many of their compounds, so one that has been made can seem unstable, most of all where that element is among its competing phases. In our tests, the formation energies of CoSb, Co₂P, Zr₂Co, HfCo₂, FeGe, FeSi and Cr₃Si lay about 0.1 to 0.2 eV per atom above measured ones, but those of Pt's alloys with Cr or Fe (CrPt₃, FePt, FePt₃ and Fe₃Pt) lay about as far below. r²SCAN puts grey tin, the reference for Sn, about 0.1 eV per atom too far below white tin, the metal (against the real difference in Mehl et al., arXiv:2010.07168). So a metal's formation energy can be about 0.1 eV too high for each Sn atom, as our fit to measured intermetallics also finds, with a wide scatter. That changes its energy above the hull only where elemental Sn is a competing phase."], "caution": "Some of these results are doubtful; see the notes after them.", "structure": {"cell": {"a": 7.558, "b": 4.47, "c": 11.537}, "sites": [["La", "4c", 0.1871, 0.25, 0.1385], ["Co", "4c", 0.4999, 0.25, 0.8554], ["Sn", "4c", 0.1448, 0.25, 0.8424], ["Sn", "4c", 0.1351, 0.25, 0.4381]], "relaxed_in": "r²SCAN", "before_relaxation": {"source": "a calculated one from the Alexandria database", "space_group": "Pnma", "cell": {"a": 7.455, "b": 4.545, "c": 11.285}, "sites": [["La", "4c", 0.1908, 0.25, 0.1331], ["Co", "4c", 0.4849, 0.25, 0.8622], ["Sn", "4c", 0.1361, 0.25, 0.8335], ["Sn", "4c", 0.1399, 0.25, 0.437]]}}, "values": {"formation_energy_eV_per_atom": -0.486, "energy_above_hull_meV_per_atom": 59, "cohesive_energy_eV_per_atom": 4.28, "band_gap_eV": 0.0, "states_at_fermi_level_per_eV_per_atom": 0.24, "unenhanced_sommerfeld_coefficient_mJ_per_K2_per_mol_of_atoms": 0.56, "density_g_per_cm3": 7.42, "volume_Å3_per_atom": 24.36, "magnetic_order": "antiferromagnetic", "kind_of_order_is_decided_in_this_method": true, "net_moment_μB_per_formula_unit": 0.0, "formation_energy_with_spin_orbit_eV_per_atom": -0.488, "band_gap_with_spin_orbit_eV": 0.0, "states_at_fermi_level_with_spin_orbit_per_eV_per_atom": 0.24, "dimensions_of_bonding": 3, "is_polar": false, "nearest_neighbours_Å": {"Co–Sn": 2.53, "La–Co": 3.26}, "neighbours": {"La": "4 Co (2 at 3.26 and 2 at 3.64 Å) and 9 Sn at 3.37 to 3.50 Å", "Co": "5 Sn at 2.53 to 2.69 Å and 4 La (2 at 3.26 and 2 at 3.64 Å)", "Sn1": "2 Co at 2.53 and 2.69 Å (119° apart), 2 Sn at 3.00 Å and 5 La (2 at 3.37, 1 at 3.43 and 2 at 3.48 Å)", "Sn2": "3 Co (1 at 2.59 and 2 at 2.64 Å), 4 Sn (2 at 3.00 and 2 at 3.35 Å) and 4 La (1 at 3.48, 2 at 3.49 and 1 at 3.50 Å)"}, "lowest_mixture_of_other_formulas": [{"formula": "La3Sn5", "space_group": "Fdd2", "share_of_atoms": 0.4, "formation_energy_eV_per_atom": -0.801, "structure_is_by_analogy": true}, {"formula": "La2Sn5", "space_group": "Cmmm", "share_of_atoms": 0.35, "formation_energy_eV_per_atom": -0.641, "structure_is_from": "the Materials Project"}, {"formula": "Co", "share_of_atoms": 0.25}], "energy_above_that_mixture_meV_per_atom": 59}, "notes_on_the_results": {"notes": ["Another structure of this formula, one built by analogy with a form of LaNiSn₂, in space group Cmcm, lies 34 meV per atom below the crystal. That structure has a formation energy of −0.520 eV per atom and 23.9 Å³ per atom, and is listed with 8 atoms in its primitive cell. On its own mesh of k-points, that structure's gap is zero in r²SCAN.", "Only some starts reach its moments, and DFT often gives such a metal moments that the real one lacks, so this one's may not be real.", "In its magnetic order, a distortion shifts atoms by up to 0.02 Å, which is averaged out in the structure that is given.", "It has no gap, as the valence and conduction bands overlap, by at least 0.26 eV.", "With spin–orbit coupling it has no gap, as the valence and conduction bands overlap by at least 0.26 eV. Without it there is none, as they overlap by at least 0.26 eV. The two overlaps come from different k-points, so a change in them needn't all be the coupling's."]}, "run_times": {"relaxation_and_ground_state": ["The learned potential PET-OMat, first guess at the structure, which DFT may not use (16 atoms): 11 s on 4 vCPUs (AMD EPYC).", "r²SCAN single point, 4 runs (16 atoms): from 32 s (96 k-points, light settings) to 1.8 min (30 k-points, spin-polarised) on 4 vCPUs (Intel Xeon), summing to 4.4 min.", "r²SCAN single point, 22 runs: from 10 s to 55 s (both of those: 16 atoms, 96 k-points, spin-polarised, light settings) on 16 vCPUs, summing to 11 min.", "r²SCAN relaxation, 5 runs: from 31 s (16 atoms, 96 k-points, 6 steps) to 2.3 min (32 atoms, 60 k-points, spin-polarised, 7 steps) on 16 vCPUs (Intel Xeon), summing to 7.9 min.", "r²SCAN single point with band energies, 3 runs (32 atoms, 120 k-points, spin-polarised): from 1.8 min (bands at 19 k-points) to 4.0 min (bands at 123 k-points) on 16 vCPUs (Intel Xeon), summing to 8.1 min.", "r²SCAN single point with density of states (32 atoms, 36 k-points, 288-point k-mesh for the density of states, spin-polarised): 2.6 min on 16 vCPUs (Intel Xeon).", "r²SCAN+SOC single point with density of states (32 atoms, 36 k-points, 288-point k-mesh for the density of states): 12 min on 16 vCPUs (Intel Xeon).", "r²SCAN+SOC single point with band energies (32 atoms, 36 k-points, bands at 15 k-points): 5.6 min on 16 vCPUs (Intel Xeon).", "Together these used 13 vCPU-hours."]}}